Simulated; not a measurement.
{"material": "GeBi₂Te₄ on HfSe₂", "family": "stacked monolayers of unlike semiconductors", "design": {"first": "HfSe2", "second": "GeBi2Te4"}, "what": "The band offsets of one monolayer on another. The barrier for an electron is the second sheet's conduction edge less the first's, and for a hole the first's valence edge less the second's. Where a sheet's two faces are of different elements, the one named last faces the other sheet. A polar sheet's free structure may be given either way up. No sheet's stability was tested. Structures are Cartesian, in Å.", "method": "The programs are VASP 6.6.1 (our patched build r9) and our DFT code, both without spin polarisation. Each free sheet is relaxed in r²SCAN+rVV10 in VASP, within its structure type, after a rough relaxation in PBEsol. Its band edges against the vacuum are from HSE06 in VASP, plus a shift by spin–orbit coupling. Its r²SCAN edges, which are given for comparison, are also VASP's, without the coupling. For HfSe₂, the spin–orbit shift is from r²SCAN in VASP. For GeBi₂Te₄, the spin–orbit shift is the difference between HSE06's bands with and without the coupling, in our DFT code. That sheet's bands are then interpolated onto a finer k-mesh, with the help of r²SCAN's bands with the coupling, also from our DFT code. A slightly strained common cell gives the spacing, the binding and the dipole that joining makes, which is added to the offsets. The stack is relaxed in r²SCAN+rVV10 in VASP, with no dipole correction. Its binding and dipole are from single points in r²SCAN+rVV10 in our DFT code, with a dipole correction and without spin–orbit coupling. The common cell stands for a twisted or incommensurate stack, on which the spacing and binding depend. The sheets' mixing of states and screening of each other are left out, as are excitons, and an alloy is one ordered cell. The check against measurements used only VASP, with spin–orbit shifts from r²SCAN, so the steps in our DFT code are untested against measurement.", "check_against_measurements": {"summary": "No barrier for electrons was scored against a measurement in this family. Five between dichalcogenides of Mo, W or Pt were missed by 0.07 eV on average (Baranowski 2017, Li 2021, Catanzaro 2023, Zhao 2024, Zhang 2025). The one that was found for another sheet, from MoS₂ into BN, is converted from two measurements for holes that disagree (Xing 2020, Huberich 2026), and the calculation is 1.3 eV under their mean. The barrier for holes failed its check, mostly through doubtful measurements that it missed by up to 2.8 eV, as from WSe₂ into SnS₂ (Zribi 2019). It was 0.4 to 0.5 eV too small into BN from three dichalcogenides (Ulstrup 2019, Sushko 2020, Magorrian 2022), and 0.4 too large from MoSe₂ into PbI₂ (Xiao 2020). From WS₂ into GaS it is 0.97 eV, against 0.58 for stoichiometric GaS and 0.92 for a sulphur-poor film (Lu 2021). The least change below is a guess from those misses. No binding energy was checked.", "properties": {"barrier for electrons": {"bar": "unchecked", "least_change_taken_as_resolved": "0.6 eV"}}, "failed": {"barrier for holes": "an error in a change of 1.12 eV, against a bar of 0.35 and 1.07 for predicting no change, mostly through three doubtful measurements among nine"}}, "caution": "Some of these results are doubtful; see the notes after them.", "first": {"name": "HfSe2", "formula": "HfSe2", "structure_type": "octahedra, like CdI₂", "edges_against_the_facing_vacuum_eV": {"r2SCAN": {"valence": -5.887, "conduction": -4.928}, "HSE06": {"valence": -6.115, "conduction": -4.794}, "HSE06_with_spin_orbit_shift": {"valence": -5.924, "conduction": -4.792}}, "edges_in_this_cell's_zone": ["Γ", "M"], "gap_eV": 1.132, "least_direct_gap_eV": 2.052, "vacuum_rise_from_far_to_facing_side_eV": -0.0, "before_relaxing": {"symbols": ["Se", "Hf", "Se"], "cell": [[3.861, 0.0, 0.0], [-1.9305, 3.343724, 0.0], [0.0, 0.0, 17.046895]], "positions": [[-0.0, 2.229149, 7.0], [0.0, 0.0, 8.523448], [1.9305, 1.114575, 10.046895]]}, "relaxed": {"symbols": ["Se", "Hf", "Se"], "cell": [[3.752469, 0.0, 0.0], [-1.876235, 3.249734, 0.0], [0.0, 0.0, 17.114778]], "positions": [[-0.0, 2.166489, 7.0], [-0.0, 0.0, 8.557389], [1.876235, 1.083245, 10.114778]]}}, "second": {"name": "GeBi2Te4", "formula": "GeBi2Te4", "structure_type": "seven planes, like GeBi₂Te₄", "edges_against_the_facing_vacuum_eV": {"r2SCAN": {"valence": -5.325, "conduction": -4.1}, "HSE06": {"valence": -5.469, "conduction": -4.064}, "HSE06_with_spin_orbit_shift": {"valence": -5.32, "conduction": -4.788}}, "edges_in_this_cell's_zone": ["0.39 Å⁻¹ from Γ", "Γ"], "gap_eV": 0.532, "least_direct_gap_eV": 0.641, "vacuum_rise_from_far_to_facing_side_eV": -0.0, "before_relaxing": {"symbols": ["Ge", "Te", "Te", "Bi", "Bi", "Te", "Te"], "cell": [[4.359044, 0.0, 0.0], [-2.179522, 3.775043, 0.0], [0.0, 0.0, 25.003277]], "positions": [[0.0, -0.0, 12.501639], [0.0, 2.516695, 10.839221], [2.179522, 1.258348, 14.164056], [2.179522, 1.258348, 8.738239], [0.0, 2.516695, 16.265038], [0.0, -0.0, 7.0], [0.0, -0.0, 18.003277]]}, "relaxed": {"symbols": ["Ge", "Te", "Te", "Bi", "Bi", "Te", "Te"], "cell": [[4.322099, 0.0, 0.0], [-2.161049, 3.743047, 0.0], [0.0, 0.0, 25.002492]], "positions": [[0.0, 0.0, 12.501247], [0.0, 2.495365, 10.846058], [2.161049, 1.247682, 14.156435], [2.161049, 1.247682, 8.742916], [-0.0, 2.495365, 16.259577], [0.0, 0.0, 7.000001], [0.0, 0.0, 18.002493]]}}, "alignment": "type I, with both carriers lowest in GeBi₂Te₄", "barriers_from_first_into_second_eV": {"electron": -0.102, "hole": -0.498}, "stack": {"principal_strains": [[-0.0013, -0.0013], [0.0013, 0.0013]], "spacing_A": 3.515, "rigid_binding_meV_per_A2": 13.91, "rise_of_second_sheet_by_the_dipole_eV": -0.106, "before_relaxing": {"symbols": ["Se", "Hf", "Se", "Se", "Hf", "Se", "Se", "Hf", "Se", "Se", "Hf", "Se", "Ge", "Te", "Te", "Bi", "Bi", "Te", "Te", "Ge", "Te", "Te", "Bi", "Bi", "Te", "Te", "Ge", "Te", "Te", "Bi", "Bi", "Te", "Te"], "cell": [[7.495523, 0.0, 0.0], [-3.747762, 6.491313, 0.0], [0.0, 0.0, 31.54627]], "positions": [[0.0, 2.163771, 7.0], [0.0, 0.0, 8.557389], [1.873881, 1.081886, 10.114778], [-1.873881, 5.409427, 7.0], [-1.873881, 3.245656, 8.557389], [0.0, 4.327542, 10.114778], [3.747761, 2.163771, 7.0], [3.747761, 0.0, 8.557389], [5.621642, 1.081886, 10.114778], [1.87388, 5.409427, 7.0], [1.87388, 3.245656, 8.557389], [3.747761, 4.327542, 10.114778], [4.057761, 2.333771, 19.045024], [2.808508, 0.17, 20.700213], [1.559254, 2.333771, 17.389836], [1.559254, 2.333771, 22.803355], [2.808508, 0.17, 15.286694], [4.057761, 2.333771, 24.54627], [4.057761, 2.333771, 13.543778], [0.31, 4.497542, 19.045024], [-0.939254, 2.33377, 20.700213], [-2.188507, 4.497542, 17.389836], [-2.188507, 4.497542, 22.803355], [-0.939254, 2.33377, 15.286694], [0.31, 4.497542, 24.54627], [0.31, 4.497542, 13.543778], [0.31, 0.17, 19.045024], [2.808507, 4.497541, 20.700213], [5.307016, 0.17, 17.389836], [5.307016, 0.17, 22.803355], [2.808507, 4.497541, 15.286694], [0.31, 0.17, 24.54627], [0.31, 0.17, 13.543778]]}, "relaxed": {"symbols": ["Se", "Hf", "Se", "Se", "Hf", "Se", "Se", "Hf", "Se", "Se", "Hf", "Se", "Ge", "Te", "Te", "Bi", "Bi", "Te", "Te", "Ge", "Te", "Te", "Bi", "Bi", "Te", "Te", "Ge", "Te", "Te", "Bi", "Bi", "Te", "Te"], "cell": [[7.495523, 0.0, 0.0], [-3.747762, 6.491313, 0.0], [0.0, 0.0, 31.636015]], "positions": [[7.4e-05, 2.161826, 7.00271], [0.000296, 0.000123, 8.558786], [1.876418, 1.083347, 10.125607], [-1.875648, 5.410284, 7.002743], [5.619054, 3.244659, 8.561005], [-0.002476, 4.326055, 10.100568], [3.747926, 2.163841, 7.0], [3.748308, 0.001876, 8.561456], [5.622037, 1.08107, 10.127025], [1.875151, 5.410299, 7.00277], [1.875447, 3.244622, 8.561079], [3.746964, 4.328193, 10.127183], [4.059897, 2.335381, 19.136618], [2.80864, 0.169981, 20.790398], [1.558701, 2.33322, 17.481594], [1.559116, 2.333705, 22.897089], [2.807728, 0.172253, 15.377416], [4.057998, 2.333847, 24.635725], [4.055739, 2.33356, 13.628115], [0.310235, 4.496462, 19.135189], [-0.939094, 2.334009, 20.790424], [-2.18824, 4.497481, 17.481851], [-2.188498, 4.49769, 22.896769], [-0.940284, 2.331175, 15.377038], [0.310189, 4.497518, 24.635794], [0.31425, 4.499913, 13.64653], [0.308085, 0.169349, 19.13624], [2.808393, 4.497549, 20.790663], [5.307161, 0.170841, 17.481748], [5.306986, 0.170014, 22.896715], [2.810477, 4.497757, 15.376898], [0.309839, 0.169922, 24.636015], [0.307789, 0.167929, 13.629923]]}}, "notes_on_the_results": {"warnings": ["One barrier is too near zero for this method to settle the type of alignment."]}, "run_times": ["HSE06 bands of a free sheet in our DFT code, on 12×12 k-points (7 atoms): 44 s on 16 vCPUs (Intel Xeon).", "HSE06 bands of a free sheet with spin–orbit coupling in our DFT code, on 12×12 k-points (7 atoms): 2,138 s on 16 vCPUs (Intel Xeon).", "r²SCAN bands of a free sheet with spin–orbit coupling in our DFT code, on 24×24 k-points (7 atoms): 29 s on 16 vCPUs (Intel Xeon).", "single point in r²SCAN+rVV10, in our DFT code, 3 runs (12 to 33 atoms): 13 to 65 s each on 8 vCPUs (AMD EPYC, Intel Xeon)."]}